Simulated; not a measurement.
{"formula": "Rb3SiF7", "space_group": "P4/mbm", "property": "large polarons", "method": {"name": "r²SCAN, by Fröhlich's model and Feynman's solution of it, from the band masses, the Born charges and the vibrations at Γ", "program": "dft", "known_error": "In our tests on six simple semiconductors and halides, the electrons' coupling lay within 20% of the value that follows from measurements in five (listed by Devreese, arXiv:cond-mat/0004497) and was half of it in CuCl (whose measured phonon we took from memory), and holes, edges of d or f bands and compounds of Pb, Bi or Po weren't tested."}, "notes": ["Masses are in electron masses, at the polar phonons' energy from each band edge, and α is the Fröhlich coupling. The model leaves out short-range forces, which can trap a carrier whatever its α.", "The remaining notes are on the crystal's structure and ground state.", "The gap of a halide in r²SCAN is typically 25 to 35% too narrow, by our tests."], "values": {"electron_frohlich_coupling": 5.54, "electron_polaron_binding_meV": null, "electron_polaron_mass_m_e": null, "hole_frohlich_coupling": null, "hole_polaron_binding_meV": null, "hole_polaron_mass_m_e": null, "mean_longitudinal_polar_phonon_meV": 31}, "structure": {"cell": {"a": 7.882, "c": 5.816}, "sites": [["Rb", "2a", 0, 0, 0], ["Rb", "4h", 0.1926, 0.6926, 0.5], ["Si", "2d", 0, 0.5, 0], ["F", "2b", 0, 0, 0.5], ["F", "4g", 0.1519, 0.6519, 0], ["F", "8k", 0.3929, 0.8929, 0.2076]], "relaxed_in": "r²SCAN", "starting_structure": "a measured one from the Crystallography Open Database"}, "ground_state": {"method": "r²SCAN", "program": "dft", "energy_above_hull_meV_per_atom": 0, "magnetic_order": "none"}, "notes_on_the_results": {"notes": ["ε∞ is 2.01 and ε₀ is 6.72, and 1/ε∞ − 1/ε₀, as a mean over directions, is 0.350. The longitudinal polar modes that screen most lie between 13 and 97 meV. One mean stands for them only roughly.", "Electrons, at Γ: the conductivity mass is 0.50, and α uses ⟨√m⟩² = 0.50. Summed over the polar modes, α is 5.54, and with a mean phonon of 31 meV the length √(ħ/2mω) is 15.8 Å. The polaron is bound by 188 meV, and its mass is 2.6. The polaron's binding and mass count as no value, since so strongly coupled a carrier may well trap itself and hop, which a large polaron's model doesn't describe.", "Holes, at Γ: the conductivity mass is 4.2, and α uses ⟨√m⟩² = 6.8, over 3 bands. Summed over the polar modes, α is 20.38, and with a mean phonon of 31 meV the length √(ħ/2mω) is 4.2 Å. The polaron is bound by 1450 meV, and its mass is 42000. With the band's anisotropy, the coupling is taken to add to the polaron's mass as α = 27.01 would in a round band. The bands' mixing, which is left out, would make the polaron heavier. By direction and band, the masses run from about 1.4 to 36 or more, so one mass stands for them only roughly. The polaron's binding and mass are unsure, since so strongly coupled a carrier may well trap itself and hop, which a large polaron's model doesn't describe. None of these numbers for the holes counts as a value, since in r²SCAN another valley at Z, or a flat stretch of the band, lies within 0.05 eV of their edge, and the model leaves that out."]}, "run_times": {"this_property": ["r²SCAN DFPT Γ-point phonons, permittivity and Born charges with their ground state (22 atoms, 24 k-points, further k-points of its own for the field's response): 25 s on 16 vCPUs (AMD EPYC).", "r²SCAN single point with band energies (22 atoms, 24 k-points, bands at 49 k-points): 11 s on 16 vCPUs (AMD EPYC).", "r²SCAN single point with band energies, 2 runs (22 atoms, 24 k-points, bands at 3 k-points): 15 to 20 s each on 4 vCPUs (Intel Xeon).", "Together these used 12 vCPU-minutes."]}}